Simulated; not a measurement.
{"formula": "Ra2SiPo2S2", "space_group": "P2_1/m", "property": "orbital make-up of the electronic states", "method": {"name": "r²SCAN+rVV10, with Löwdin's projections of the states", "program": "our DFT code", "known_error": "In our tests on 61 crystals, our DFT code and VASP agreed within 0.05 eV on a centre and 1 point on a share nine times in ten, but another choice of orbitals often changes a share by 10 to 60% of itself, and typically moves a centre by 0.1 eV, or by 0.3 for an early metal's d and 0.7 for a metal's p."}, "notes": ["Our DFT code projects the states on free atoms' orbitals, made orthogonal by Löwdin's method, and our own script averages over energy, so counts and shares are approximate.", "A shell's centre is the mean energy of the middle 80% of its filled states, over all its element's atoms, and its marks are the means around their 10% and 90% points. Its count includes its share of the bonds, so a formally empty shell has one too.", "Energies are from the valence-band top, and states are counted down to −17 eV. A shell may have gaps between its marks, so its centre is a mean and needn't be a level. Weight in a distant band can pull a mark far out, and the centre too.", "The shares of the highest filled and the lowest empty state are means over any states that are degenerate with them. Those within 0.3 eV can differ, since a flatter band nearby can outweigh that state.", "The rest of the states lies in shells that aren't named, such as most elements' outer s, or in no orbital, as between the atoms. Most metals' empty p shells aren't projected on, so their neighbours' counts and shares take in part of that weight.", "The empty d shell of Ra is projected on for the shares, and not for the counts.", "The d shell of Ra is wide enough to take in part of the neighbours' states, so its weight in the filled states can be too high.", "These states are calculated without spin–orbit coupling, which would split Po 6p.", "The remaining notes are on the crystal's structure and ground state.", "Nearly all the compounds of Po and Ra from which the hull is built are copies of like elements' compounds, so a missing competing phase is likelier than usual.", "Without spin–orbit coupling, the gap in r²SCAN+rVV10 of a compound of Pb, Bi or Po can be far wider than the real one, as it is in PbTe and Bi₂Te₃.", "With spin–orbit coupling a gap in r²SCAN+rVV10 is usually too narrow, so it needn't be nearer the real one than the gap without."], "structure": {"cell": {"a": 7.458, "b": 7.229, "c": 9.436, "beta": 108.44}, "sites": [["Ra", "2e", 0.2118, 0.25, 0.0552], ["Ra", "2e", 0.2077, 0.25, 0.5481], ["Si", "2e", 0.7982, 0.25, 0.7012], ["Po", "2e", 0.618, 0.25, 0.8994], ["Po", "2e", 0.6289, 0.25, 0.4123], ["S", "4f", 0.0198, 0.5146, 0.2507]], "relaxed_in": "r²SCAN+rVV10", "starting_structure": "a guess, made by putting other elements into another crystal's structure, with its cell estimated from like compounds, by learned potentials and a fit to DFT's volumes"}, "values": {"filled_shells": {"Si 3p": {"electrons_per_atom": 2.4, "centre_eV": null, "lower_mark_eV": null, "upper_mark_eV": -2.9}, "Po 6p": {"electrons_per_atom": 4.8, "centre_eV": -1.48, "lower_mark_eV": -4.1, "upper_mark_eV": -0.6}, "S 3p": {"electrons_per_atom": 5.0, "centre_eV": -2.77, "lower_mark_eV": -5.3, "upper_mark_eV": -1.3}}, "shares_within_0.3_eV_of_the_valence_band_top_percent": {"Po 6p": 86, "S 3p": 6, "Ra 6d": 4, "Si 3p": 1, "the rest": 3}, "shares_within_0.3_eV_of_the_conduction_band_bottom_percent": {"Po 6p": 30, "Ra 6d": 18, "Si 3p": 10, "S 3p": 6, "the rest": 36}, "shares_of_the_highest_filled_state_percent": {"Po 6p": 87, "S 3p": 7, "Ra 6d": 3, "the rest": 2}, "shares_of_the_lowest_empty_state_percent": {"Po 6p": 29, "Ra 6d": 23, "Si 3p": 9, "S 3p": 7, "the rest": 32}}, "ground_state": {"method": "r²SCAN+rVV10", "program": "our DFT code", "energy_above_hull_meV_per_atom": 2, "magnetic_order": "none"}, "notes_on_the_results": {"notes": ["Part of Si 3p lies far down, among the s bands, which pull its lower mark down to −12.9 eV, and can pull its centre too, which comes out at −5.90 eV, so neither is given as a value."]}, "run_times": {"this_property": ["Our DFT code, r²SCAN+rVV10 single point with density of states, 2 runs (14 atoms, 48 k-points, 448-point k-mesh for the density of states): 94 s to 2.0 min each on 16 vCPUs (Intel Xeon).", "Of these, the runs added for the analysis of the shells (methods run: r²SCAN+rVV10) used 25 vCPU-minutes.", "Of these, the runs added for the analysis of the band edges (methods run: r²SCAN+rVV10) used 32 vCPU-minutes.", "A calculation may also rest on runs that weren't added for it."]}}